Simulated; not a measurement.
{"series": "recombinative desorption, as the site's atoms change (reaction: CH₃* + H* → CH₄(g); crystal: Ge; face: (001)-2×1; cover of the other sites: H; site: the two atoms of one dimer)", "what_changes": "the site's atoms", "about": "These values are gathered from the members' own records, and the series may have further members that aren't given here. A pair of members is compared in the methods that have both. The methods disagree on it if two put it in opposite orders, each by more than any stated margin, and it's otherwise too close to tell if one is within that margin. Signs are counted likewise. A percentage is null where the mean size is within the margin. Agreement between methods doesn't show that they're right.", "quantities": [{"quantity": "the barrier from the lowest earlier minimum on the surface to the saddle, in eV", "methods_and_checks": ["Plane-wave PAW DFT on slabs in the DFT code, with no zero-point terms. A learned potential proposed the structures, r²SCAN+rVV10 converged them, and any other method is a single point on those. This sort of step missed our check against measurements. Against 6 measured barriers to the desorption of H₂ from Si, Ge and diamond, and of HCl and HBr from Ge, with zero-point terms added and the lowest of our mechanisms for each, r²SCAN+rVV10 was off by 0.33 eV on average (15% of their mean size), and too high in 4. On the same structures the error was 0.34 eV (15%) in HSE06-D3(BJ), 0.43 eV (19%) in rev-vdW-DF2, 0.49 eV (21%) in RPBE. Of 8 differences over 0.3 eV between those cases, r²SCAN+rVV10 had the right sign in 8, and was off by 0.63 eV (39%) on average. Most of the references rest on desorption peaks with an assumed prefactor, and are uncertain by about 15%. The largest misses, on diamond, are each for one mechanism. RPBE has no dispersion term, so can put a state that dispersion binds, as it does a large adsorbed molecule, far too high. The methods' agreement is therefore also counted without it. A value “on a cluster” is a hybrid's on the slab, corrected to the named method on a cluster that is cut from it, and so isn't independent of that hybrid's."], "members": [{"member": "at the two atoms of one dimer (Ge–CH₃ and Ge–H)", "r²SCAN+rVV10": 2.4, "HSE06-D3(BJ)": 2.45, "rev-vdW-DF2": 2.14, "RPBE": 2.2, "ωB97M-V on a cluster": 2.74}, {"member": "at the two atoms of one dimer (Ge–CH₃ and Sn–H)", "note": "Its own record lists a doubt.", "r²SCAN+rVV10": 2.05, "HSE06-D3(BJ)": 2.1, "rev-vdW-DF2": 1.77, "RPBE": 1.82, "ωB97M-V on a cluster": 2.35}], "agreement": {"margin": 0.03, "all methods but RPBE and ωB97M-V on a cluster": {"on_each_member's_sign": {"agree": 2, "disagree": 0}, "on_each_pair's_order": {"agree": 1, "disagree": 0}}, "all methods": {"on_each_member's_sign": {"agree": 2, "disagree": 0}, "on_each_pair's_order": {"agree": 1, "disagree": 0}}, "HSE06-D3(BJ) against r²SCAN+rVV10": {"on_each_member's_sign": {"agree": 2, "disagree": 0}, "on_each_pair's_order": {"agree": 1, "disagree": 0}, "mean_difference": 0.05, "mean_absolute_difference_as_percent_of_the_mean_size": 2.2, "mean_absolute_difference_in_changes_between_members_as_percent_of_their_mean_size": 0.0}, "rev-vdW-DF2 against r²SCAN+rVV10": {"on_each_member's_sign": {"agree": 2, "disagree": 0}, "on_each_pair's_order": {"agree": 1, "disagree": 0}, "mean_difference": -0.27, "mean_absolute_difference_as_percent_of_the_mean_size": 12.1, "mean_absolute_difference_in_changes_between_members_as_percent_of_their_mean_size": 5.7}, "RPBE against r²SCAN+rVV10": {"on_each_member's_sign": {"agree": 2, "disagree": 0}, "on_each_pair's_order": {"agree": 1, "disagree": 0}, "mean_difference": -0.215, "mean_absolute_difference_as_percent_of_the_mean_size": 9.7, "mean_absolute_difference_in_changes_between_members_as_percent_of_their_mean_size": 8.6}, "ωB97M-V on a cluster against r²SCAN+rVV10": {"on_each_member's_sign": {"agree": 2, "disagree": 0}, "on_each_pair's_order": {"agree": 1, "disagree": 0}, "mean_difference": 0.32, "mean_absolute_difference_as_percent_of_the_mean_size": 14.4, "mean_absolute_difference_in_changes_between_members_as_percent_of_their_mean_size": 11.4}}}, {"quantity": "the largest rise on the whole way from the reactants to the products, any desorption included, in eV", "methods_and_checks": ["Plane-wave PAW DFT on slabs in the DFT code, with no zero-point terms. A learned potential proposed the structures, r²SCAN+rVV10 converged them, and any other method is a single point on those. This sort of step missed our check against measurements. Against 6 measured barriers to the desorption of H₂ from Si, Ge and diamond, and of HCl and HBr from Ge, with zero-point terms added and the lowest of our mechanisms for each, r²SCAN+rVV10 was off by 0.33 eV on average (15% of their mean size), and too high in 4. On the same structures the error was 0.34 eV (15%) in HSE06-D3(BJ), 0.43 eV (19%) in rev-vdW-DF2, 0.49 eV (21%) in RPBE. Of 8 differences over 0.3 eV between those cases, r²SCAN+rVV10 had the right sign in 8, and was off by 0.63 eV (39%) on average. Most of the references rest on desorption peaks with an assumed prefactor, and are uncertain by about 15%. The largest misses, on diamond, are each for one mechanism. RPBE has no dispersion term, so can put a state that dispersion binds, as it does a large adsorbed molecule, far too high. The methods' agreement is therefore also counted without it. A value “on a cluster” is a hybrid's on the slab, corrected to the named method on a cluster that is cut from it, and so isn't independent of that hybrid's."], "members": [{"member": "at the two atoms of one dimer (Ge–CH₃ and Ge–H)", "r²SCAN+rVV10": 2.4, "HSE06-D3(BJ)": 2.45, "rev-vdW-DF2": 2.14, "RPBE": 2.2, "ωB97M-V on a cluster": 2.74}, {"member": "at the two atoms of one dimer (Ge–CH₃ and Sn–H)", "note": "Its own record lists a doubt.", "r²SCAN+rVV10": 2.05, "HSE06-D3(BJ)": 2.1, "rev-vdW-DF2": 1.77, "RPBE": 1.82, "ωB97M-V on a cluster": 2.35}], "agreement": {"margin": 0.03, "all methods but RPBE and ωB97M-V on a cluster": {"on_each_member's_sign": {"agree": 2, "disagree": 0}, "on_each_pair's_order": {"agree": 1, "disagree": 0}}, "all methods": {"on_each_member's_sign": {"agree": 2, "disagree": 0}, "on_each_pair's_order": {"agree": 1, "disagree": 0}}, "HSE06-D3(BJ) against r²SCAN+rVV10": {"on_each_member's_sign": {"agree": 2, "disagree": 0}, "on_each_pair's_order": {"agree": 1, "disagree": 0}, "mean_difference": 0.05, "mean_absolute_difference_as_percent_of_the_mean_size": 2.2, "mean_absolute_difference_in_changes_between_members_as_percent_of_their_mean_size": 0.0}, "rev-vdW-DF2 against r²SCAN+rVV10": {"on_each_member's_sign": {"agree": 2, "disagree": 0}, "on_each_pair's_order": {"agree": 1, "disagree": 0}, "mean_difference": -0.27, "mean_absolute_difference_as_percent_of_the_mean_size": 12.1, "mean_absolute_difference_in_changes_between_members_as_percent_of_their_mean_size": 5.7}, "RPBE against r²SCAN+rVV10": {"on_each_member's_sign": {"agree": 2, "disagree": 0}, "on_each_pair's_order": {"agree": 1, "disagree": 0}, "mean_difference": -0.215, "mean_absolute_difference_as_percent_of_the_mean_size": 9.7, "mean_absolute_difference_in_changes_between_members_as_percent_of_their_mean_size": 8.6}, "ωB97M-V on a cluster against r²SCAN+rVV10": {"on_each_member's_sign": {"agree": 2, "disagree": 0}, "on_each_pair's_order": {"agree": 1, "disagree": 0}, "mean_difference": 0.32, "mean_absolute_difference_as_percent_of_the_mean_size": 14.4, "mean_absolute_difference_in_changes_between_members_as_percent_of_their_mean_size": 11.4}}}, {"quantity": "the reaction energy, in eV", "methods_and_checks": ["Plane-wave PAW DFT on slabs in the DFT code, with no zero-point terms. A learned potential proposed the structures, r²SCAN+rVV10 converged them, and any other method is a single point on those. This sort of step missed our check against measurements. Against 6 measured barriers to the desorption of H₂ from Si, Ge and diamond, and of HCl and HBr from Ge, with zero-point terms added and the lowest of our mechanisms for each, r²SCAN+rVV10 was off by 0.33 eV on average (15% of their mean size), and too high in 4. On the same structures the error was 0.34 eV (15%) in HSE06-D3(BJ), 0.43 eV (19%) in rev-vdW-DF2, 0.49 eV (21%) in RPBE. Of 8 differences over 0.3 eV between those cases, r²SCAN+rVV10 had the right sign in 8, and was off by 0.63 eV (39%) on average. Most of the references rest on desorption peaks with an assumed prefactor, and are uncertain by about 15%. The largest misses, on diamond, are each for one mechanism. RPBE has no dispersion term, so can put a state that dispersion binds, as it does a large adsorbed molecule, far too high. The methods' agreement is therefore also counted without it. A value “on a cluster” is a hybrid's on the slab, corrected to the named method on a cluster that is cut from it, and so isn't independent of that hybrid's."], "members": [{"member": "at the two atoms of one dimer (Ge–CH₃ and Ge–H)", "r²SCAN+rVV10": 1.05, "HSE06-D3(BJ)": 1.05, "rev-vdW-DF2": 0.67, "RPBE": 0.37, "ωB97M-V on a cluster": 1.15}, {"member": "at the two atoms of one dimer (Ge–CH₃ and Sn–H)", "note": "Its own record lists a doubt.", "r²SCAN+rVV10": 0.67, "HSE06-D3(BJ)": 0.68, "rev-vdW-DF2": 0.3, "RPBE": -0.01, "ωB97M-V on a cluster": 0.82}], "agreement": {"margin": 0.03, "all methods but RPBE and ωB97M-V on a cluster": {"on_each_member's_sign": {"agree": 2, "disagree": 0}, "on_each_pair's_order": {"agree": 1, "disagree": 0}}, "all methods": {"on_each_member's_sign": {"agree": 1, "disagree": 0, "too_close_to_tell": 1}, "on_each_pair's_order": {"agree": 1, "disagree": 0}}, "HSE06-D3(BJ) against r²SCAN+rVV10": {"on_each_member's_sign": {"agree": 2, "disagree": 0}, "on_each_pair's_order": {"agree": 1, "disagree": 0}, "mean_difference": 0.005, "mean_absolute_difference_as_percent_of_the_mean_size": 0.6, "mean_absolute_difference_in_changes_between_members_as_percent_of_their_mean_size": 2.6}, "rev-vdW-DF2 against r²SCAN+rVV10": {"on_each_member's_sign": {"agree": 2, "disagree": 0}, "on_each_pair's_order": {"agree": 1, "disagree": 0}, "mean_difference": -0.375, "mean_absolute_difference_as_percent_of_the_mean_size": 43.6, "mean_absolute_difference_in_changes_between_members_as_percent_of_their_mean_size": 2.6}, "RPBE against r²SCAN+rVV10": {"on_each_member's_sign": {"agree": 1, "disagree": 0, "too_close_to_tell": 1}, "on_each_pair's_order": {"agree": 1, "disagree": 0}, "mean_difference": -0.68, "mean_absolute_difference_as_percent_of_the_mean_size": 79.1, "mean_absolute_difference_in_changes_between_members_as_percent_of_their_mean_size": 0.0}, "ωB97M-V on a cluster against r²SCAN+rVV10": {"on_each_member's_sign": {"agree": 2, "disagree": 0}, "on_each_pair's_order": {"agree": 1, "disagree": 0}, "mean_difference": 0.125, "mean_absolute_difference_as_percent_of_the_mean_size": 14.5, "mean_absolute_difference_in_changes_between_members_as_percent_of_their_mean_size": 13.2}}}]}